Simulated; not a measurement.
{"formula": "GaNbO4", "space_group": "C2/m", "property": "point defect", "of": {"defect": "interstitial O"}, "method": {"name": "r²SCAN supercell at one k-point, searched from several starting structures in PBEsol, relaxed in VASP, given its energies by single points in our DFT code, corrected for its size, and set against HSE06's band edges", "program": "VASP 6.6.1 for the supercells' structures, with our DFT code for their energies, our DFT code for the band edges and the permittivity, and pydefect 0.10.1 for the correction", "known_error": "This sort of defect wasn't checked systematically, but donors' levels deeper than 0.1 eV were 0.4 eV from measured ones on average, and anion vacancies' 0.6 eV; formation energies were 0.5 eV off for Schottky and Frenkel pairs, nearly all in halides, and a like calculation of neutral oxygen vacancies was 0.8 eV off. All those tests but the oxygen vacancies' had VASP's energies for the supercells, and not our DFT code's. The cells weren't relaxed again in our DFT code, which would usually change the energies only slightly. A capture's relaxation and emission peak are more sensitive to that."}, "notes": ["Charges from +2 to −2 were calculated, in a supercell of 72 atoms whose images lie 9.5 Å apart. There, at one mean-value k-point, away from Γ, VASP relaxed 13 defect structures with PBEsol, and then, with r²SCAN, the best at each charge that the defect held. A relaxation stops, often at its first step in the second functional, once it is predicted to gain under 4 meV more in the first or 8 meV in the second, and that gain is counted. One that runs out of steps may have up to 50 meV left. The size correction (after Kumagai and Oba) uses a static permittivity of 11.7 to 18.9 by axis.", "Each charge's spin was chosen in PBEsol, at a k-point that splits degenerate levels, so a higher one may be the true one. Only its likeliest places were calculated, so a lower one may have been missed. Only the nearest neighbours are listed, so longer bonds may be left out. In such a compound of Nb, HSE06's gap may be too wide as well as too narrow, and the levels' depths err with it. The edges' error also passes into the formation energies of charged states, and of those with a shallow or localised carrier.", "The remaining notes are on the crystal's structure and ground state.", "In a wide-gap oxide of Ti, V, Nb, Ta, Mo or W, the gap in r²SCAN is typically 0 to 15% below the measured edge of absorption, by our tests."], "values": {"host_band_gap_eV": 5.12, "stable_charges": [2, 1, 0, -2], "transition_levels": [{"charges": "+2/+1", "above_valence_band_eV": 0.81, "below_conduction_band_eV": 4.31}, {"charges": "+1/0", "above_valence_band_eV": 1.84, "below_conduction_band_eV": 3.28}, {"charges": "0/-2", "above_valence_band_eV": 2.94, "below_conduction_band_eV": 2.18}], "formation_energy_with_fermi_level_at_valence_band_top_eV": {"+2": -0.09, "+1": 0.72, "0": 2.56, "-1": 5.74, "-2": 8.44}, "formation_energy_with_fermi_level_in_mid_gap_eV": 2.56, "growth_for_these_energies": {"favours_the_defect": "most", "chemical_potentials_from_elements_at_0_K_eV": {"O": -1.1}, "in_equilibrium_with": ["O₂ gas at 1000 K and 1 bar"]}, "opposite_growth": {"chemical_potentials_from_elements_at_0_K_eV": {"O": -3.45}, "in_equilibrium_with": ["solid GaO from our own calculations", "solid Nb₁₂O₂₉ from the Materials Project"], "adds_to_formation_energy_eV": 2.35}, "unpaired_electrons": {"+2": 0, "+1": 1, "0": 0, "-2": 0}, "capture_of_a_carrier": {"charge_before": -2, "captures": "hole", "zero_phonon_line_eV": 2.7, "relaxation_energy_eV": null, "mean_phonon_energy_meV": null, "huang_rhys_factor": null, "classical_barrier_to_nonradiative_capture_eV": null, "emission_peak_if_radiative_eV": null, "emission_width_at_300_K_eV": null}}, "structure": {"cell": {"a": 12.491, "b": 3.795, "c": 6.622, "beta": 107.9}, "sites": [["Ga", "4i", 0.1976, 0, 0.316], ["Nb", "4i", 0.1035, 0, 0.7323], ["O", "4i", 0.0543, 0, 0.3649], ["O", "4i", 0.1379, 0, 0.0162], ["O", "4i", 0.259, 0, 0.6454], ["O", "4i", 0.3621, 0, 0.2979]], "relaxed_in": "r²SCAN", "starting_structure": "a measured one from the Crystallography Open Database"}, "ground_state": {"method": "r²SCAN", "program": "our DFT code", "energy_above_hull_meV_per_atom": 0, "magnetic_order": "none"}, "notes_on_the_results": {"notes": ["Aligned by the mean electrostatic potential, HSE06's valence-band top lies 0.73 eV below r²SCAN's, and its conduction-band bottom 0.39 eV above r²SCAN's, whose gap is 4.00 eV with the supercell's settings. Unless it is said below, a deep level stays put while those edges move, so its depth changes by that edge's shift.", "The formation energies and levels are from single points in our DFT code with r²SCAN, at the same k-point, on the structures that VASP relaxed: the perfect cell's and the defect's at charges of +2, +1, 0, −1 and −2. The elements' energies are our DFT code's too, as the chemical potentials are. The structures, the spins, the orbitals that decide which states count and the relaxation that follows a capture are VASP's. So are r²SCAN's own gap and band edges above, and the energy by which the perfect crystal traps a carrier, which therefore compares only roughly with the energies here.", "The level (0/−2) takes more than one electron at once (negative U), and there the charge −1 lies 0.24 eV higher.", "At a charge of −2, it has 2 Nb at 2.03 Å and 1 O at 2.27 Å. At a charge of 0, it has 1 O at 1.51 Å. At a charge of +1, with one unpaired electron and 89% of the atoms' spin on two O, it has 1 O at 1.35 Å. At a charge of +2, it has 2 O at 1.45 to 1.49 Å.", "From its element at 0 K, whatever else that would form, it costs 1.10 eV less.", "At a charge of −2 the defect can capture a hole from the valence-band top, which frees 2.70 eV. The energy that the atoms then give to phonons is uncertain, since before they move the captured carrier may lie partly in a band, so it isn't given, and nor is what follows from it. Any error in HSE06's gap passes into these energies. This capture is at the level (−1/−2), 2.70 eV above the valence-band top and 2.42 eV below the conduction-band bottom. That isn't among the levels above, since the state at a charge of −1 misses being stable by 0.24 eV where it comes nearest. In that state, with one unpaired electron and 75% of the atoms' spin on one O, it has 2 Nb at 2.24 Å and 5 O at 2.30 to 2.60 Å. The hole is taken from its band's edge, though by this method it first traps itself in this crystal, by 0.57 eV, which would lower the zero-phonon line by as much.", "O₂ is taken as no richer than at 1000 K and 1 bar, and all else is at 0 K. With the Fermi level less than 0.04 eV above the valence-band top, or less than 0.90 eV below the conduction-band bottom, its energy is below zero, so it would form until it had pushed the Fermi level back.", "The remaining notes are on the crystal's structure and ground state.", "The crystal's relaxation began in space group C2 with 12 atoms in the primitive cell, and ended within 0.03 Å of the higher symmetry of space group C2/m."]}, "run_times": {"this_property": ["Our DFT code, r²SCAN single point, 7 runs: from 6 s (12 atoms, 72 k-points) to 1.9 min (73 atoms, 1 k-point, spin-polarised, charged cell) on 4 vCPUs, summing to 5.5 min.", "Our DFT code, HSE06 single point with band energies (12 atoms, 36 k-points, bands at 6 k-points): 44 s on 16 vCPUs (AMD EPYC).", "Our DFT code, r²SCAN single point with band energies (12 atoms, 135 k-points, bands at 4 k-points): 9 s on 4 vCPUs (AMD EPYC).", "Our DFT code, r²SCAN DFPT Γ-point phonons, permittivity and Born charges with their ground state (12 atoms, 72 k-points, further k-points of its own for the field's response): 23 s on 16 vCPUs (AMD EPYC).", "pydefect, finite-size charge corrections, 15 runs: 1 to 3 s each on 4 vCPUs, summing to 32 s.", "Its runs, timed or not, include those on the perfect crystal, and any on an element, but not those behind its hull of competing phases."]}}